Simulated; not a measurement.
{"formula": "La3NiAg", "space_group": "C2/m", "property": "magnetic ground state among collinear orders", "method": {"name": "r²SCAN", "program": "dft", "known_error": "On metals with no moment on V to Ni or in an f shell in our tests, it told rightly whether a magnet has a net moment or is an antiferromagnet in 4 of 7, gave moments to 7 of 18 that have no magnetic order, and made weak magnets' moments several times too large. Its competing phases and elements may have used any of our builds. Put on one zero, their energies agreed within 0.13 meV per atom in nine of ten, but about one magnetic run in fifty ended in another state."}, "notes": ["The moments are spins alone, and a site's is that within a sphere whose radius is about 0.4 of its atom's shortest bond.", "A label such as La1 counts that element's sites, in the structure's order.", "r²SCAN can give a metal moments that are too large, or that the real one lacks, and can choose the wrong order."], "caution": "Some of these results are doubtful; see the notes after them.", "values": {"magnetic_order": "ferromagnetic", "kind_of_order_is_decided_in_this_method": true, "net_moment_μB_per_formula_unit": 0.85, "magnetisation_T": 0.069, "site_moments_μB": {"La1": 0.16, "La2": 0.07, "La3": 0.05, "Ni": 0.04}, "spin_polarisation_at_fermi_level_percent": -9, "list_of_orders": [{"order": "parallel spins", "energy_meV_per_magnetic_atom": 0}, {"order": "spins opposed in all of the La1–La1 pairs at 4.03 Å, none at 5.45 Å and all at 7.20 Å", "energy_meV_per_magnetic_atom": 12.0}, {"order": "spins opposed in none of the La1–La1 pairs at 4.03 Å, all at 5.45 Å and all at 7.20 Å", "energy_meV_per_magnetic_atom": 16.8}, {"order": "spins opposed in none of the La1–La1 pairs at 4.03 Å, all at 5.45 Å and none at 7.20 Å", "energy_meV_per_magnetic_atom": 17.2}]}, "structure": {"cell": {"a": 16.497, "b": 4.003, "c": 8.704, "beta": 95.84}, "sites": [["La", "4i", 0.0566, 0, 0.3054], ["La", "4i", 0.2427, 0, 0.6964], ["La", "4i", 0.3909, 0, 0.039], ["Ni", "4i", 0.216, 0, 0.0657], ["Ag", "4i", 0.4118, 0, 0.4186]], "relaxed_in": "r²SCAN", "starting_structure": "a calculated one from the Alexandria database"}, "ground_state": {"method": "r²SCAN", "program": "dft", "energy_above_hull_meV_per_atom": 14}, "notes_on_the_results": {"notes": ["By their coarse meshes of k-points, the list's energies can be several meV off.", "The polarisation is averaged over about 0.1 eV, and is negative since it favours the minority spin.", "This is the lowest state found from 14 collinear starts. The list's distances and energies, per magnetic atom, are from rougher runs with fewer k-points, on the structure relaxed from parallel spins. With the full k-points, and relaxed only where that promised a gain, the best other state lies 13.9 meV per magnetic atom higher. Most of the moment lies outside the spheres of the atoms that count as magnetic, so these energies aren't couplings between those atoms' spins. The list leaves out further states, from +18.1 up. The atoms that count as magnetic here are 1/3 of the La."]}}